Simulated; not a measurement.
{"formula": "Ag2SeF6", "space_group": "P4_2/mnm", "property": "orbital make-up of the electronic states", "method": {"name": "r²SCAN, with Löwdin's projections of the states", "program": "our DFT code", "known_error": "In our tests on 61 crystals, our DFT code and VASP agreed within 0.05 eV on a centre and 1 point on a share nine times in ten, but another choice of orbitals often changes a share by 10 to 60% of itself, and typically moves a centre by 0.1 eV, or by 0.3 for an early metal's d and 0.7 for a metal's p."}, "notes": ["Our DFT code projects the states on free atoms' orbitals, made orthogonal by Löwdin's method, and our own script averages over energy, so counts and shares are approximate.", "A shell's centre is the mean energy of the middle 80% of its filled states, over all its element's atoms, and its marks are the means around their 10% and 90% points. Its count includes its share of the bonds, so a formally empty shell has one too.", "What a shell has below the lowest energy that is counted, as in the 2s bands of N, O and F, is left out, so its count can be short.", "Energies are from the valence-band top, and states are counted down to −12 eV. A shell may have gaps between its marks, so its centre is a mean and needn't be a level. Weight in a distant band can pull a mark far out, and the centre too.", "The shares of the highest filled and the lowest empty state are means over any states that are degenerate with them. Those within 0.3 eV can differ, since a flatter band nearby can outweigh that state.", "These states are calculated without spin–orbit coupling, which would split Se 4p.", "The remaining notes are on the crystal's structure and ground state.", "r²SCAN puts Cu's and Ag's filled d levels too high, so such a compound's gap is typically 1 to 2 eV too narrow, and can close."], "caution": "Some of these results are doubtful; see the notes after them.", "values": {"filled_shells": {"Ag 4d": {"electrons_per_atom": 9.9, "centre_eV": -1.16, "lower_mark_eV": -2.6, "upper_mark_eV": -0.6}, "Se 4p": {"electrons_per_atom": 1.7, "centre_eV": -7.51, "lower_mark_eV": -7.7, "upper_mark_eV": -5.3}, "F 2p": {"electrons_per_atom": 5.5, "centre_eV": -4.57, "lower_mark_eV": -6.8, "upper_mark_eV": -2.8}}, "shares_within_0.3_eV_of_the_valence_band_top_percent": {"Ag 4d": 55, "F 2p": 35, "the rest": 9}, "shares_within_0.3_eV_of_the_conduction_band_bottom_percent": {"Se 4p": 33, "F 2p": 18, "Ag 4d": 1, "the rest": 47}, "shares_of_the_highest_filled_state_percent": {"Ag 4d": 53, "F 2p": 37, "the rest": 10}, "shares_of_the_lowest_empty_state_percent": {"Se 4p": 35, "F 2p": 18, "Ag 4d": 1, "the rest": 46}}, "structure": {"cell": {"a": 5.258, "c": 10.411}, "sites": [["Ag", "4e", 0, 0, 0.3397], ["Se", "2a", 0, 0, 0], ["F", "4f", 0.2612, 0.2612, 0], ["F", "8j", 0.3211, 0.3211, 0.3626]], "relaxed_in": "r²SCAN", "starting_structure": "a calculated one from the Open Quantum Materials Database"}, "ground_state": {"method": "r²SCAN", "program": "our DFT code", "energy_above_hull_meV_per_atom": 63, "magnetic_order": "none"}, "notes_on_the_results": {"notes": ["The rest of the states lies in shells that aren't named, such as most elements' outer s, or in no orbital, as between the atoms. At the conduction-band bottom it is so large that the named shells are a poor description. Most metals' empty p shells aren't projected on, so their neighbours' counts and shares take in part of that weight."]}, "run_times": {"this_property": ["Our DFT code, r²SCAN single point with density of states (18 atoms, 75 k-points, 726-point k-mesh for the density of states): 14 s on 16 vCPUs (AMD EPYC)."]}}